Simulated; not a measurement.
{"formula": "LaSi2", "space_group": "I4_1/amd", "property": "phonon-limited electrical resistivity", "method": {"name": "Harmonic phonons and their coupling to the electrons by linear response in r²SCAN, without spin–orbit coupling, and then the Boltzmann equation, whose result our own script scales to the converged plasma energy", "program": "dft", "known_error": "In our tests it gave 0.35 to 1.6 times the measured resistivities of 37 compounds, and typically 0.85 times."}, "notes": ["The mesh of phonons stands for a supercell 12 Å wide. The electrons' smearing of 0.4 eV, with which the phonons were calculated, can hide a weak charge-density wave. For the sums over the Fermi surface, the phonons and their coupling were interpolated onto a much denser mesh.", "The resistivity that is given without an axis is the inverse of the conductivity's mean over directions, the mean free path is a mean too, and the plasma energy a root mean square.", "In our tests on 20 superconductors, λ in r²SCAN was typically 1.5 times the value inferred from experiment."], "caution": "Some of these results are doubtful; see the notes after them.", "values": {"resistivity_300K_microohm_cm": 23, "resistivity_by_axis_300K_microohm_cm": {"a": 22, "c": 24}, "resistivity_rise_300K_percent_per_K": 0.38, "resistivity_77K_microohm_cm": 2.9, "resistivity_of_8nm_wire_along_best_of_three_axes_300K_microohm_cm": 37, "current_weighted_mean_free_path_300K_nm": 7.1, "drude_lifetime_300K_fs": 8.8, "electronic_thermal_conductivity_by_wiedemann_franz_300K_W_per_m_K": 32, "plasma_energy_eV": 5.0, "plasma_energy_by_axis_eV": {"a": 5.1, "c": 4.7}, "root_mean_square_fermi_speed_1e6_m_per_s": 0.68, "states_of_both_spins_at_fermi_level_per_eV_per_atom": 0.45, "electron_phonon_coupling_lambda": 0.53, "transport_electron_phonon_coupling": 0.52, "phonon_energy_below_which_half_of_the_transport_coupling_lies_meV": 22, "phonon_energy_below_which_half_of_the_resistivity_at_77K_lies_meV": 14}, "measured": ["The measured resistivity is 24 μΩ cm, the intrinsic part, at room temperature, on a polycrystalline film (Long et al., Applied Physics Letters, 1988).", "A measured resistivity includes scattering by defects, and in a magnet by spins.", "Measured: resistivity 236 μΩ cm (293 K).", "Measured: resistivity 236 μΩ cm (tetragonal).", "Measured: resistivity 273 μΩ cm (tetragonal, ThSi2 type).", "Measured: resistivity 274 μΩ cm (298 K)."], "structure": {"origin_choice": 2, "cell": {"a": 4.381, "c": 13.667}, "sites": [["La", "4a", 0, 0.75, 0.125], ["Si", "8e", 0, 0.25, 0.2897]], "relaxed_in": "r²SCAN", "starting_structure": "a calculated one from the Materials Project"}, "ground_state": {"method": "r²SCAN", "program": "dft", "energy_above_hull_meV_per_atom": 0, "magnetic_order": "none"}, "notes_on_the_results": {"notes": ["In μΩ cm, the resistivity is 1207 times the transport coupling, λ_tr, over the square of the plasma energy in eV, times 0.92 for how fully 300 K excites the phonons, and times 0.97 for the rest: the current favours the states that scatter least, and the bands change within kT of the Fermi level. The rise with temperature and the value at 77 K are by Ziman's formula, which at 77 K lay 10 to 80% above the full Boltzmann equation in our tests.", "The wire is a square one along a, the best of three directions at right angles, whose walls scatter every electron diffusely. Wires in other directions may differ: in our two tests on cubic metals, they gave up to 7% more in NiAl, and about twice as much in ReO₃.", "The mean free path isn't scaled to the converged plasma energy, and its convergence with the mesh for the Fermi surface wasn't checked. With an eighth of the points on the mesh for the Fermi surface, the resistivity comes out 3% higher, and changes by up to 3% along single directions, and the wire's differs by 3%. The full mesh's density of states is within 3% of the converged one. The phonons' own mesh wasn't refined. The phonons were calculated directly at none of the wavevectors that would double the primitive cell, so an instability there could be missed.", "The remaining notes are on the crystal's structure and ground state.", "Learned potentials relaxed some other structures of this formula and put them higher, and DFT didn't calculate them, so one may still be lower."]}, "run_times": {"this_property": ["r²SCAN single point, 2 runs (6 atoms): 3 s (64 k-points) and 9 s (800 k-points) on 4 vCPUs (Intel Xeon 6975P-C).", "r²SCAN relaxation, 2 runs (6 atoms): 9 s (288 k-points, 6 steps) and 11 s (800 k-points, 5 steps) on 4 vCPUs (Intel Xeon 6975P-C).", "r²SCAN DFPT electron–phonon coupling with its ground state, Boltzmann resistivity and Eliashberg equations (6 atoms, 243 k-points, 9-point q-mesh, 9,000-point fine k- and q-mesh): 18 min on 16 vCPUs (AMD EPYC).", "Together these used 4.9 vCPU-hours."]}}